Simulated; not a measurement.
{"formula": "Ba6AgAu2N", "space_group": "R3", "property": "Mössbauer parameters", "of": {"nucleus": "197Au"}, "method": {"name": "r²SCAN", "program": "dft", "known_error": "Those of linear gold(I) were 11 to 38% too small, and those of square-planar gold(III) up to 1.9 mm/s off, most of all where the measured one is near zero."}, "notes": ["Spin–orbit coupling is left out, which can move the gradients at and beside Au. In our tests it moved some heavy elements' by next to nothing, and Bi's in Bi₂Se₃ by over half.", "The line was fitted to shifts from −1.47 to +2.45 mm/s, so one outside that range may be further off."], "values": {"sites": {"Au1": {"isomer_shift_mm_per_s": null, "quadrupole_splitting_mm_per_s": -0.22, "Vzz_1e21_V_per_m2": -2.09, "asymmetry": 0, "Vzz_axis": "along c"}, "Au2": {"isomer_shift_mm_per_s": null, "quadrupole_splitting_mm_per_s": -0.61, "Vzz_1e21_V_per_m2": -5.75, "asymmetry": 0, "Vzz_axis": "along c"}}}, "structure": {"cell": {"a": 7.893, "c": 22.071}, "sites": [["Ba", "9b", 0.0074, 0.7174, 0], ["Ba", "9b", 0.0492, 0.3717, 0.5154], ["Ag", "3a", 0, 0, 0.4241], ["Au", "3a", 0, 0, 0.1102], ["Au", "3a", 0, 0, 0.5942], ["N", "3a", 0, 0, 0.9204]], "relaxed_in": "r²SCAN", "starting_structure": "a calculated one from the Alexandria database"}, "ground_state": {"method": "r²SCAN", "program": "dft", "energy_above_hull_meV_per_atom": 88, "magnetic_order": "none"}, "notes_on_the_results": {"notes": ["The parameters are for atoms at rest. Velocities are for the γ ray of 77.3 keV. The splitting has the sign of eQVzz, for the ground level's tabulated quadrupole moment Q of +547 mb (Stone, IAEA, INDC(NDS)-0833, 2021). A site's number counts its element's sites in the structure's order.", "At Au1 the isomer shift comes out as +8.49 mm/s.", "At Au2 the isomer shift comes out as +8.43 mm/s.", "By Löwdin's projections in the DFT code, Au1's d orbitals hold 9.71 electrons, and dxy + dx²−y² − (dxz + dyz)/2 − dz² is +0.01, with z along the axis of Vzz; Au2's d orbitals hold 9.69 electrons, and dxy + dx²−y² − (dxz + dyz)/2 − dz² is −0.02, with z along the axis of Vzz. These counts move charge from anions to cations, so they compare only between sites with like neighbours, and to about 0.03 electron. A positive imbalance makes Vzz more positive, but uneven p orbitals, which aren't counted, often outweigh it.", "The isomer shift is against a source in Pt, from the density at the nucleus by a straight line that is fitted to the measured shifts of 12 sites. It misses those by nearly a fifth of their range, so the shift isn't given as a value."]}, "run_times": {"this_property": ["r²SCAN single point with electric field gradients (10 atoms, 11×11×11 k-mesh): 2.6 min on 16 vCPUs (Intel Xeon).", "r²SCAN single point with electric field gradients on a coarser k-mesh as a check (10 atoms, 448 k-points): 3.9 min on 4 vCPUs (Intel Xeon).", "r²SCAN single point (10 atoms, 245 k-points): 24 s on 16 vCPUs (AMD EPYC).", "Together these used 63 vCPU-minutes."]}}